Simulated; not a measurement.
{"formula": "Y3MnAu5", "space_group": "R-3", "property": "phonon spectrum", "method": {"name": "harmonic phonons by finite displacements in r²SCAN", "program": "The DFT code for the forces and phonopy 4.13 for the interpolation, with our own scripts for the force constants and sums", "known_error": "In our tests on crystals that r²SCAN makes magnetic metals, the highest optical frequency at Γ, without any longitudinal shift, was typically 4% from the measured one and at worst 19% (12 crystals), but it gave a stable ferromagnet (hcp Co) a large imaginary mode in two programs."}, "notes": ["The force constants are from frozen waves at 4 distinct wavevectors, on a superlattice that is at least 15 Å across.", "The k-mesh stands for a supercell 36 Å across, and not the 48 or more that we aim at in a metal, to keep within our limits on one calculation's memory and time.", "The electrons are smeared by 0.15 eV, which weakens any anomaly that comes from the Fermi surface.", "The sums over the modes are given whether or not the crystal survives to each temperature, and leave out anharmonicity, thermal expansion, the electrons' part and the spins' part.", "The k-points can move a metal's low modes far: in our tests a denser mesh raised one by half in one metal, and made a large imaginary one real in another.", "An instability that the Fermi surface causes between the calculated wavevectors could be missed, as could a weak one to a uniform strain.", "The Debye temperature is that of a Debye spectrum with the same mean frequency, and can lie far from the usual one, which rests on the sound waves.", "The dispersion's lines are in the reciprocal axes of the conventional cell, and run from Γ up to the wave that doubles the primitive cell. A point with * is interpolated, which is least sure for the lowest branches, and can make a real mode imaginary.", "Wavevectors q are in the reciprocal axes of the conventional cell.", "The values leave out spin–orbit coupling.", "The remaining notes are on the crystal's structure and ground state.", "r²SCAN can give a metal moments that are too large, or that the real one lacks, and can choose the wrong order."], "caution": "The crystal's structure or ground state is in some doubt; see the notes after the results.", "structure": {"cell": {"a": 8.513, "c": 18.156}, "sites": [["Y", "18f", 0.0104, 0.289, 0.0987], ["Mn", "6c", 0, 0, 0.3462], ["Au", "3a", 0, 0, 0], ["Au", "3b", 0, 0, 0.5], ["Au", "6c", 0, 0, 0.1992], ["Au", "18f", 0.004, 0.3863, 0.9367]], "relaxed_in": "r²SCAN", "starting_structure": "a measured one from the Crystallography Open Database"}, "values": {"has_imaginary_modes": false, "highest_frequency_cm-1": 193, "optical_frequencies_at_gamma_cm-1": [31, 39, 39, 52, 52, 55, 55, 58, 60, 61, 61, 66, 66, 66, 66, 69, 69, 70, 71, 76, 76, 86, 87, 92, 92, 97, 97, 117, 117, 122, 124, 124, 128, 128, 132, 135, 136, 136, 146, 146, 147, 152, 152, 156, 156, 160, 161, 166, 166, 188, 193], "frequencies_at_zone_boundary_cm-1": {"q = (0, 1/2, 1)": [25, 30, 38, 41, 41, 44, 44, 49, 50, 53, 54, 55, 58, 59, 60, 63, 68, 68, 71, 72, 73, 74, 76, 82, 86, 88, 90, 91, 95, 97, 117, 119, 121, 122, 124, 126, 129, 129, 132, 136, 142, 143, 145, 146, 149, 150, 154, 158, 161, 161, 164, 166, 190, 190], "q = (1/2, 0, 1/2)": [26, 34, 35, 38, 38, 40, 43, 44, 52, 57, 57, 58, 58, 62, 63, 63, 65, 67, 69, 72, 73, 75, 76, 80, 85, 85, 90, 90, 96, 101, 114, 119, 121, 122, 124, 127, 127, 129, 134, 137, 140, 142, 147, 149, 150, 151, 153, 158, 159, 162, 166, 168, 190, 192], "q = (0, 0, 3/2)": [31, 35, 35, 39, 39, 44, 44, 49, 52, 52, 56, 56, 60, 60, 63, 63, 65, 65, 66, 71, 73, 75, 75, 84, 84, 87, 92, 92, 93, 93, 118, 118, 124, 124, 125, 126, 131, 131, 136, 137, 137, 143, 143, 147, 152, 152, 156, 159, 159, 164, 164, 165, 189, 190]}, "dispersion_cm-1": {"(ζ, 0, 0)": {"ζ = 0": [0, 0, 0, 31, 39, 39, 52, 52, 55, 55, 58, 60, 61, 61, 66, 66, 66, 66, 69, 69, 70, 71, 76, 76, 86, 87, 92, 92, 97, 97, 117, 117, 122, 124, 124, 128, 128, 132, 135, 136, 136, 146, 146, 147, 152, 152, 156, 156, 160, 161, 166, 166, 188, 193], "ζ = 3/4*": [26, 30, 36, 39, 40, 42, 44, 48, 52, 54, 57, 57, 59, 60, 61, 64, 64, 68, 69, 69, 73, 73, 76, 81, 85, 87, 91, 93, 95, 97, 117, 120, 120, 123, 126, 127, 129, 130, 135, 136, 138, 142, 147, 148, 150, 151, 154, 157, 161, 163, 164, 166, 189, 191], "ζ = 3/2": [25, 30, 38, 41, 41, 44, 44, 49, 50, 53, 54, 55, 58, 59, 60, 63, 68, 68, 71, 72, 73, 74, 76, 82, 86, 88, 90, 91, 95, 97, 117, 119, 121, 122, 124, 126, 129, 129, 132, 136, 142, 143, 145, 146, 149, 150, 154, 158, 161, 161, 164, 166, 190, 190]}, "(ζ, ζ, 0)": {"ζ = 0": [0, 0, 0, 31, 39, 39, 52, 52, 55, 55, 58, 60, 61, 61, 66, 66, 66, 66, 69, 69, 70, 71, 76, 76, 86, 87, 92, 92, 97, 97, 117, 117, 122, 124, 124, 128, 128, 132, 135, 136, 136, 146, 146, 147, 152, 152, 156, 156, 160, 161, 166, 166, 188, 193], "ζ = 1/3*": [28, 33, 34, 38, 41, 42, 44, 46, 51, 52, 57, 57, 59, 61, 63, 63, 66, 67, 68, 70, 71, 76, 78, 83, 87, 88, 90, 91, 94, 96, 116, 118, 121, 121, 125, 127, 130, 131, 132, 134, 137, 145, 147, 149, 149, 151, 155, 157, 158, 160, 166, 168, 190, 191], "ζ = 1/2": [25, 30, 38, 41, 41, 44, 44, 49, 50, 53, 54, 55, 58, 59, 60, 63, 68, 68, 71, 72, 73, 74, 76, 82, 86, 88, 90, 91, 95, 97, 117, 119, 121, 122, 124, 126, 129, 129, 132, 136, 142, 143, 145, 146, 149, 150, 154, 158, 161, 161, 164, 166, 190, 190]}, "(0, 0, ζ)": {"ζ = 0": [0, 0, 0, 31, 39, 39, 52, 52, 55, 55, 58, 60, 61, 61, 66, 66, 66, 66, 69, 69, 70, 71, 76, 76, 86, 87, 92, 92, 97, 97, 117, 117, 122, 124, 124, 128, 128, 132, 135, 136, 136, 146, 146, 147, 152, 152, 156, 156, 160, 161, 166, 166, 188, 193], "ζ = 3/4*": [21, 21, 30, 40, 40, 46, 46, 47, 54, 54, 54, 58, 58, 61, 62, 65, 65, 66, 69, 69, 70, 75, 75, 77, 85, 89, 91, 91, 97, 97, 120, 120, 122, 122, 123, 129, 129, 130, 135, 137, 137, 146, 146, 147, 151, 151, 157, 157, 158, 164, 165, 165, 188, 192], "ζ = 3/2": [31, 35, 35, 39, 39, 44, 44, 49, 52, 52, 56, 56, 60, 60, 63, 63, 65, 65, 66, 71, 73, 75, 75, 84, 84, 87, 92, 92, 93, 93, 118, 118, 124, 124, 125, 126, 131, 131, 136, 137, 137, 143, 143, 147, 152, 152, 156, 159, 159, 164, 164, 165, 189, 190]}}, "density_of_states": {"bin_width_cm-1": 10, "percent_of_modes": [0, 0, 3, 5, 7, 10, 11, 7, 5, 7, 0, 4, 10, 6, 7, 7, 6, 0, 2, 2]}, "mean_frequency_cm-1": 99, "mean_frequency_by_element_cm-1": {"Y": 129, "Mn": 147, "Au": 72}, "debye_temperature_of_the_mean_frequency_K": 191, "widest_gap_cm-1": 20, "branch_groups": [{"branches": 30, "range_cm-1": [0, 101], "kinetic_energy_percent": {"Au": 89}}, {"branches": 22, "range_cm-1": [114, 168], "kinetic_energy_percent": {"Y": 69, "Mn": 17, "Au": 14}}, {"branches": 2, "range_cm-1": [188, 193], "kinetic_energy_percent": {"Mn": 84, "Au": 11}}], "zero_point_energy_meV_per_atom": 18.5, "vibrational_free_energy_meV_per_atom": {"50 K": 17, "100 K": 9, "200 K": -22, "298 K": -65, "600 K": -241, "1000 K": -534}, "vibrational_entropy_J_per_K_mol_atoms": {"50 K": 9.3, "100 K": 21.4, "200 K": 37.0, "298 K": 46.6, "600 K": 63.8, "1000 K": 76.5}, "isochoric_heat_capacity_J_per_K_mol_atoms": {"50 K": 13.7, "100 K": 20.7, "200 K": 23.7, "298 K": 24.4, "600 K": 24.8, "1000 K": 24.9}, "isochoric_specific_heat_at_298_K_J_per_g_K": 0.168, "mean_on_site_force_constant_N_per_m": {"Y": 93, "Mn": 75, "Au": 73}, "rms_displacement_along_one_axis_at_298_K_Å": {"Y": 0.102, "Mn": 0.102, "Au": 0.111}, "rms_displacement_along_one_axis_at_0_K_Å": {"Y": 0.042, "Mn": 0.049, "Au": 0.038}, "rms_displacement_by_axis_at_298_K_Å": {"Y": {"c": 0.102, "perpendicular to c": 0.101}, "Mn": {"c": 0.097, "perpendicular to c": 0.105}, "Au": {"c": 0.108, "perpendicular to c": 0.113}}}, "ground_state": {"method": "r²SCAN", "program": "dft", "energy_above_hull_meV_per_atom": 16, "magnetic_order": "antiferromagnetic", "kind_of_order_is_decided_in_this_method": false}, "notes_on_the_results": {"notes": ["The zone's boundary is listed only where a wave doubles the cell. The softest mode there has 78% of its kinetic energy on Au and 21% on Y, and moves the atoms mostly perpendicular to c. Au moves furthest.", "The forces are those of its calculated antiferromagnetic order at 0 K.", "The remaining notes are on the crystal's structure and ground state.", "The magnetic order is undecided, since the lowest states are too close to rank with confidence."]}, "run_times": {"this_property": ["r²SCAN single point, 89 runs (spin-polarised): from 94 s (36 atoms, 64 k-points) to 36 min (72 atoms, 32 k-points) on 16 vCPUs, summing to 16 h.", "phonopy, phonon spectrum and thermal properties from given force constants (18 atoms): 1 s on 4 vCPUs (AMD EPYC).", "phonopy, phonon density of states from given force constants (18 atoms): 1 s on 4 vCPUs (AMD EPYC).", "phonopy, phonon dispersion from given force constants (18 atoms): 1 s on 4 vCPUs (AMD EPYC).", "Together these used 253 vCPU-hours."]}}